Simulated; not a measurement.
{"formula": "Sn2Si2O7", "space_group": "P-1", "property": "refractive index and optical absorption", "method": {"name": "r²SCAN by independent particles, moved to HSE06's gap, without excitons, local fields, phonons or spin–orbit coupling", "program": "dft", "known_error": "In our tests on 54 crystals with direct gaps over 1.2 eV, it missed the refractive index measured below the gap by 3% on average, while Abbe numbers were about a quarter too high, and absorption near the edge was often only half the measured."}, "notes": ["Coordinates of k are in the reciprocal axes of the conventional cell.", "The remaining notes are on the crystal's structure and ground state.", "The gap in r²SCAN is typically 20 to 30% too narrow, by our tests."], "structure": {"cell": {"a": 6.619, "b": 6.682, "c": 12.804, "alpha": 80.32, "beta": 84.9, "gamma": 82.83}, "sites": [["Sn", "2i", 0.0655, 0.2563, 0.3812], ["Sn", "2i", 0.1563, 0.7422, 0.8592], ["Sn", "2i", 0.3476, 0.5802, 0.15], ["Sn", "2i", 0.4232, 0.8098, 0.36], ["Si", "2i", 0.0593, 0.2151, 0.7022], ["Si", "2i", 0.149, 0.2241, 0.9258], ["Si", "2i", 0.3551, 0.1056, 0.1278], ["Si", "2i", 0.4324, 0.7115, 0.6291], ["O", "2i", 0.0587, 0.5717, 0.2701], ["O", "2i", 0.0718, 0.7474, 0.0114], ["O", "2i", 0.1022, 0.8982, 0.3507], ["O", "2i", 0.1179, 0.0888, 0.8287], ["O", "2i", 0.1473, 0.2275, 0.1794], ["O", "2i", 0.2176, 0.7624, 0.7006], ["O", "2i", 0.2368, 0.4365, 0.8789], ["O", "2i", 0.2718, 0.2228, 0.6328], ["O", "2i", 0.3062, 0.0871, 0.0069], ["O", "2i", 0.3618, 0.714, 0.5128], ["O", "2i", 0.4092, 0.8783, 0.1954], ["O", "2i", 0.4129, 0.1204, 0.3633], ["O", "2i", 0.4554, 0.7641, 0.8727], ["O", "2i", 0.4519, 0.5116, 0.3207]], "relaxed_in": "r²SCAN", "starting_structure": "a calculated one from the Materials Project"}, "values": {"refractive_index_at_long_wavelengths": 1.89, "electronic_permittivity": 3.56, "refractive_index_at_589_nm": 1.93, "refractive_index_at_589_nm_by_polarisation": {"nearly perpendicular to the ab plane": 1.92, "at 41° from b": 1.92, "at 48° from a": 1.95}, "birefringence_at_long_wavelengths": 0.033, "birefringence_at_589_nm": 0.036, "abbe_number": 28, "onset_of_direct_absorption_at_1_per_μm_eV": 4.16, "onset_above_band_gap_eV": 0.14, "onset_of_direct_absorption_at_10_per_μm_eV": 4.65, "direct_absorption_at_589_nm_per_μm": 0, "efficiency_of_an_ideal_solar_cell_0.5_μm_thick_by_direct_absorption_percent": 0.0}, "ground_state": {"method": "r²SCAN", "program": "dft", "energy_above_hull_meV_per_atom": 88, "magnetic_order": "none"}, "notes_on_the_results": {"notes": ["Every transition is moved up by 0.74 eV, which makes the least direct gap 4.06 eV, as in HSE06. The band gap in HSE06 is 4.02 eV, and without phonons nothing is absorbed between the two.", "The transition across r²SCAN's least direct gap, at a point near k = (0.01, −0.29, 0.27), is weak: its Kane energy 2|p|²/m is 0.03 eV, as a mean over polarisations. The first transition at that point whose mean Kane energy is 1 eV or more lies 1.78 eV higher.", "Some polarisation reaches 1 per μm at 4.14 eV, and at 4.28 eV all of them do, a spread of 0.14 eV. The first polarisation lies at 41° from b and the last at 47° from a, 87° apart.", "Up to 11 eV, the mean ε₂, smoothed, has peaks of 2.1 at 5.1 eV, 2.1 at 5.9 eV, 3.6 at 6.9 eV and 2.8 at 8.9 eV.", "The onsets share the error of HSE06's gap. In our tests on crystals other than halides to which it gave 4 to 6 eV, HSE06 missed 14 measured band gaps by 0.4 eV on average, nearly always too narrow, and 28 edges of absorption by as much, either way."]}, "run_times": {"this_property": ["HSE06 single point with band energies (44 atoms, 12 k-points, bands at 8 k-points): 65 s on 16 vCPUs (AMD EPYC).", "r²SCAN single point with independent-particle optics, 2 runs (44 atoms, 40 k-points): 35 s (1 k-point for the optics, 67 empty bands) and 49 min (123 empty bands) on 16 vCPUs (AMD EPYC).", "Together these used 13 vCPU-hours."]}}